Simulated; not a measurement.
{"material": "GaN with Y on 33.3% of the cation sites, as a (0001) film at -3% biaxial strain", "wanted": "its permittivity, stiffness and piezoelectric constants", "series": ["GaN with 16 X on cation sites, in a cell of 48 formula units, as a film at -3% strain: the element X changes", "GaN with n Y on cation sites, in a cell of 48 formula units, as a film at -3% strain: the number n changes", "GaN with 16 Y on cation sites, in a cell of 48 formula units, as a film: the strain changes"], "method": "Plane-wave PAW DFT in our DFT code, at 0 K, in a neutral periodic cell of 48 formula units, Ga32Y16N48, with a smooth cutoff centred at 570 eV (510 in HSE06). Structures were searched with the learned potential PET-MAD, and relaxed on the forces of r²SCAN+rVV10. The cations are in one fixed quasi-random arrangement. The film is a bulk cell with no surfaces, whose plane is held at this strain from the same composition's stress-free wurtzite phase (positive is tensile). Its height is free. Values in r²SCAN, PBEsol and LDA are each relaxed again in that functional, on its own lattice. Gaps are between the last filled and the first empty level on four k-points that include Γ, after a search for lower electronic states, and HSE06's are on the r²SCAN+rVV10 structures. Optical permittivities and Born charges are by perturbation theory, on k-points that our DFT code refines. The ions' harmonic response, the stiffness and the Berry phases are by finite differences on a shifted 2×2×2 k-mesh.", "definitions": "Permittivities are relative and at fixed strain, stiffnesses are at fixed field, and piezoelectric constants are the proper ones. All are those of one domain, with no part from moving walls, hopping defects or a change of phase. Axis 3 is c, from a cation to the anion that it bonds along c, and the tensors are averaged about it. d33f = e33/C33 and e31f = e31 − e33·C13/C33 are a clamped film's, kt² = e33²/(e33² + ε₀·ε33·C33), and the sound speed is the longitudinal one at open circuit. Stiffnesses are the slopes of the stress in the strained state, and C13 is that of σ3. The effective polar frequency is that at which one vibration with all the Born charges' strength would give the ions' part of the permittivity. The shifts are means along axis 3, for a field or a strain along it, and linearity is tested only there. Coordinations are Hoppe's effective ones.", "known_errors": ["Mean errors of r²SCAN+rVV10 against measurements at room temperature, with marks that were set beforehand: undoped wurtzites' stiffness, 5% on 15 values (mark 10%); undoped wurtzites' piezoelectric constants, 17% on 6 values (mark 20%); undoped wurtzites' static permittivity, 8% on 5 values (mark 15%); d33 in wurtzite alloys other than AlScN, 57% on 4 values (mark 30%), which misses; their gain in d33, 37% on 6 changes with doping (mark 50%); wurtzites' optical permittivity, 12% on 11 values (mark 10%) and 37% on 5 changes with doping (mark 50%), which misses.", "For GaN alone, the sizes were off by these amounts: static permittivity +0 to +1% (2 values); stiffness −2 to +5% (5 values); optical permittivity +1% (1 value).", "Most alloys' measured values are films' or resonators', and laboratories differ by up to about half, so that error may not all be the method's. Strained films, GaN's piezoelectric constants and hosts other than AlN, GaN and ZnO weren't checked against measurements.", "Against denser k-meshes, in three alloys, the semilocal permittivities, stiffnesses and e33 moved by 0.2% at most, and the shears' e by under 2%.", "In 8 polar cells VASP, along our DFT code's patterns of shifts, differed on average by 12.6% in the ions' part of ε33, 1.2% in e33 and 0.3% in C33.", "In 12 nitride alloys, the standard deviation between two or three quasi-random arrangements was 0 to 8% in e33, 1 to 12% in d33f and 0 to 5% in ε33."], "phases": {"wurtzite": {"static_permittivity_33": {"r²SCAN+rVV10": 13.32, "r²SCAN": 13.4, "PBEsol": 14.0, "LDA": 13.61}, "static_permittivity_11": {"r²SCAN+rVV10": 11.6, "r²SCAN": 11.56, "PBEsol": 12.15, "LDA": 11.96}, "optical_permittivity_33": {"r²SCAN+rVV10": 6.09, "r²SCAN": 6.06, "PBEsol": 6.65, "LDA": 6.56}, "optical_permittivity_11": {"r²SCAN+rVV10": 5.98, "r²SCAN": 5.94, "PBEsol": 6.53, "LDA": 6.46}, "e33_C_per_m2": {"r²SCAN+rVV10": 1.0, "r²SCAN": 0.94, "PBEsol": 1.0, "LDA": 1.04}, "e31_C_per_m2": {"r²SCAN+rVV10": -0.85, "r²SCAN": -0.8, "PBEsol": -0.79, "LDA": -0.86}, "e15_C_per_m2": {"r²SCAN+rVV10": -0.72, "r²SCAN": -0.68, "PBEsol": -0.68, "LDA": -0.72}, "d33f_pm_per_V": {"r²SCAN+rVV10": 3.76, "r²SCAN": 3.59, "PBEsol": 3.95, "LDA": 3.87}, "e31f_C_per_m2": {"r²SCAN+rVV10": -1.32, "r²SCAN": -1.24, "PBEsol": -1.27, "LDA": -1.37}, "thickness_coupling_kt2_percent": {"r²SCAN+rVV10": 3.1, "r²SCAN": 2.8, "PBEsol": 3.1, "LDA": 3.2}, "C33_GPa": {"r²SCAN+rVV10": 267, "r²SCAN": 263, "PBEsol": 252, "LDA": 270}, "C11_GPa": {"r²SCAN+rVV10": 234, "r²SCAN": 237, "PBEsol": 226, "LDA": 233}, "C12_GPa": {"r²SCAN+rVV10": 130, "r²SCAN": 129, "PBEsol": 125, "LDA": 131}, "C13_GPa": {"r²SCAN+rVV10": 127, "r²SCAN": 123, "PBEsol": 121, "LDA": 131}, "C44_GPa": {"r²SCAN+rVV10": 39, "r²SCAN": 41, "PBEsol": 39, "LDA": 39}, "sound_speed_along_c_km_per_s": {"r²SCAN+rVV10": 6.88, "r²SCAN": 6.84, "PBEsol": 6.69, "LDA": 6.83}, "gap_eV": {"r²SCAN+rVV10": 2.29, "r²SCAN": 2.31, "PBEsol": 1.89, "LDA": 2.02, "HSE06": 3.11}, "lattice_constants_A": {"r²SCAN+rVV10": [3.296, 5.469], "r²SCAN": [3.303, 5.482], "PBEsol": [3.295, 5.467], "LDA": [3.266, 5.42]}, "what_explains_them_in_r²SCAN+rVV10": {"c_over_a": 1.659, "mean_u": 0.3755, "least_and_most_buckling_of_a_column_A": [0.43, 0.85], "volume_per_cation_site_A3": 25.72, "density_g_per_cm3": 5.818, "by_element": {"Ga": {"coordination": 4.0, "bond_A": 1.954, "bader_charge_e": 1.62, "born_charge_11_33_e": [2.66, 2.79], "shift_against_N_pm_per_MV_per_cm": 0.27, "shift_against_N_pm_per_percent_of_strain": 0.4}, "Y": {"coordination": 4.0, "bond_A": 2.214, "bader_charge_e": 1.96, "born_charge_11_33_e": [3.28, 3.38], "shift_against_N_pm_per_MV_per_cm": 0.46, "shift_against_N_pm_per_percent_of_strain": 2.2}, "N": {"coordination": 3.6, "bond_A": 2.0, "bader_charge_e": -1.73, "born_charge_11_33_e": [-2.87, -2.98]}}, "mean_stress_in_the_plane_GPa": -7.1, "effective_polar_frequency_11_33_per_cm": [487, 447], "ions'_part_of_the_permittivity_33": {"linear": 7.22, "between fields of ±1 MV/cm": 7.22}, "with_the_ions_clamped": {"e33_C_per_m2": -0.97, "C33_GPa": 366}, "ions'_part_of_e33_C_per_m2": {"linear": 1.97, "between strains of ±0.5%": 1.97}}}}, "changes": {"from": "GaN with Y on 33.3% of the cation sites, as a (0001) film at 0% biaxial strain", "the wurtzite phase's static permittivity along c": {"r²SCAN+rVV10": -1.73, "r²SCAN": -1.77, "PBEsol": -1.86, "LDA": -1.75, "methods_agree_on_the_sign": "yes"}, "the wurtzite phase's e33, in C/m²": {"r²SCAN+rVV10": -0.88, "r²SCAN": -0.87, "PBEsol": -0.91, "LDA": -0.95, "methods_agree_on_the_sign": "yes"}, "the wurtzite phase's d33 with its plane clamped, in pm/V": {"r²SCAN+rVV10": -4.96, "r²SCAN": -4.87, "PBEsol": -5.53, "LDA": -5.41, "methods_agree_on_the_sign": "yes"}, "the wurtzite phase's thickness coupling kt², in %": {"r²SCAN+rVV10": -7.9, "r²SCAN": -7.4, "PBEsol": -8.3, "LDA": -8.7, "methods_agree_on_the_sign": "yes"}, "the wurtzite phase's C33, in GPa": {"r²SCAN+rVV10": 51, "r²SCAN": 49, "PBEsol": 50, "LDA": 56, "methods_agree_on_the_sign": "yes"}}, "r²SCAN+rVV10_structure_of_the_wurtzite_phase": {"cell_A": [[9.887, 0.0, 0.0], [0.0, 11.416, 0.0], [0.0, 0.0, 10.938]], "fractional_positions": {"Ga": "0.9984 0.0132 0.9904; 0.1685 0.2416 0.9977; 0.9987 0.1576 0.2426; 0.9953 0.0115 0.5013; 0.1515 0.2567 0.5021; 0.9934 0.1705 0.7471; 0.1645 0.4136 0.7499; 0.9926 0.6695 0.2672; 0.1595 0.9288 0.2640; 0.9913 0.4967 0.5164; 0.9923 0.6686 0.7440; 0.1570 0.9177 0.7467; 0.3345 0.1713 0.2609; 0.5081 0.4088 0.2547; 0.5174 0.2515 0.4910; 0.3281 0.4941 0.0113; 0.4946 0.7467 0.9923; 0.5188 0.9232 0.2583; 0.5157 0.7491 0.5039; 0.5069 0.9105 0.7376; 0.8285 0.2450 0.9867; 0.6773 0.1592 0.2614; 0.6823 0.9952 0.4988; 0.8355 0.2484 0.5047; 0.6739 0.1612 0.7360; 0.8318 0.4133 0.7437; 0.6501 0.5010 0.9943; 0.8463 0.9202 0.2563; 0.6839 0.5024 0.5055; 0.8334 0.7525 0.5099; 0.6702 0.6692 0.7369; 0.8405 0.9230 0.7414", "Y": "0.1544 0.4037 0.2504; 0.9889 0.4872 0.9818; 0.1248 0.7610 0.0252; 0.1634 0.7547 0.4881; 0.3319 0.9888 0.0174; 0.5068 0.2562 0.0163; 0.3492 0.0085 0.4796; 0.3274 0.1595 0.7437; 0.5149 0.4134 0.7509; 0.3473 0.6707 0.2292; 0.3432 0.4910 0.4947; 0.3320 0.6743 0.7714; 0.6688 0.0002 0.9976; 0.8218 0.4099 0.2556; 0.8086 0.7514 0.9848; 0.6755 0.6773 0.2581", "N": "0.0030 0.9995 0.1793; 0.1671 0.2222 0.1770; 0.9944 0.1710 0.4297; 0.1435 0.4176 0.4503; 0.9998 0.0094 0.6822; 0.1443 0.2568 0.6806; 0.9991 0.1754 0.9304; 0.1829 0.4017 0.9356; 0.9900 0.5196 0.1833; 0.1540 0.7617 0.2342; 0.9763 0.6534 0.4450; 0.1505 0.9405 0.4363; 0.9983 0.4992 0.7010; 0.1484 0.7560 0.6955; 0.9824 0.6630 0.9177; 0.1506 0.9289 0.9262; 0.3423 0.0017 0.2320; 0.5099 0.2406 0.2187; 0.3303 0.2035 0.4392; 0.5386 0.4111 0.4317; 0.3319 0.9749 0.6836; 0.5154 0.2353 0.6676; 0.3310 0.1644 0.9457; 0.4861 0.4297 0.9470; 0.3443 0.4771 0.1941; 0.5203 0.7814 0.1630; 0.3599 0.6741 0.4344; 0.5353 0.9040 0.4329; 0.3229 0.4957 0.6959; 0.5147 0.7516 0.6786; 0.3186 0.6653 0.9881; 0.4995 0.8981 0.9144; 0.6808 0.0020 0.2050; 0.8349 0.2318 0.1714; 0.6780 0.1603 0.4407; 0.8379 0.4110 0.4589; 0.6727 0.9972 0.6811; 0.8335 0.2490 0.6843; 0.6725 0.1712 0.9134; 0.7970 0.4043 0.9242; 0.6490 0.5014 0.1728; 0.8572 0.7644 0.1863; 0.6772 0.6652 0.4584; 0.8447 0.9152 0.4407; 0.6894 0.5108 0.6799; 0.8336 0.7575 0.6908; 0.6325 0.6521 0.9148; 0.8500 0.9294 0.9188"}}, "run_times": ["one phase's search with PET-MAD, and its r²SCAN+rVV10 relaxations in our DFT code (96 atoms): 201 s on 4 vCPUs (AMD EPYC).", "one phase's search with PET-MAD, and its r²SCAN+rVV10 relaxations in our DFT code (96 atoms): 144 s on 8 vCPUs (AMD EPYC).", "one phase's r²SCAN+rVV10 relaxations in our DFT code as a clamped film, with starts and steps from PET-MAD (96 atoms): 246 s on 8 vCPUs (Intel Xeon).", "r²SCAN+rVV10 relaxations and responses to fields and strains, for 1 phase, in our DFT code (96 atoms): 6,083 s on 16 vCPUs (Intel Xeon).", "the phases relaxed again in r²SCAN, in our DFT code, with steps from PET-MAD (96 atoms): 79 s on 8 vCPUs (AMD EPYC).", "r²SCAN relaxations and responses to fields and strains, for 1 phase, in our DFT code (96 atoms): 2,109 s on 16 vCPUs (AMD EPYC).", "the phases relaxed again in PBEsol, in our DFT code, with steps from PET-MAD (96 atoms): 75 s on 8 vCPUs (AMD EPYC).", "PBEsol relaxations and responses to fields and strains, for 1 phase, in our DFT code (96 atoms): 5,090 s on 16 vCPUs (AMD EPYC 9755).", "the phases relaxed again in LDA, in our DFT code, with steps from PET-MAD (96 atoms): 236 s on 8 vCPUs (Intel Xeon).", "LDA relaxations and responses to fields and strains, for 1 phase, in our DFT code (96 atoms): 1,862 s on 16 vCPUs (Intel Xeon).", "HSE06 single points in our DFT code, with a search for lower electronic states (96 atoms): 393 s on 16 vCPUs (Intel Xeon)."]}